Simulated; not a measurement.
{"formula": "Hf3SiO8", "space_group": "I-42m", "property": "second-order optical susceptibility", "method": {"name": "r²SCAN perturbation theory to third order, for the electrons at low frequency with the ions held", "program": "Our DFT code, with our own scripts for the figures over directions", "known_error": "In our tests on 17 crystals with gaps over 1.5 eV in r²SCAN, a main entry was typically 15% from the one measured with infrared light and at worst 3 times it, in NaNO₂, and small entries were far rougher."}, "notes": ["The response has local fields but no excitons, and keeps r²SCAN's own gap, which is about 5.1 eV on its k-mesh, though a mesh can miss the band edges.", "d is half of χ⁽²⁾, in Voigt's notation with x, y and z along a, b and c. Symmetry, and Kleinman's at low frequency, gives the entries that aren't listed, and all change sign in the inverted crystal.", "A powder's d is Kurtz and Perry's root mean square over orientations, which ignores phase matching. The largest d is a size, without its sign.", "Miller's ratio is the powder's d over the cube of the mean linear susceptibility.", "A direction in square brackets is a lattice vector's.", "The values leave out spin–orbit coupling.", "The remaining notes are on the crystal's structure and ground state.", "The gap in r²SCAN is typically 20 to 30% too narrow, by our tests."], "caution": "The crystal's structure or ground state is in some doubt; see the notes after the results.", "values": {"powder_d_pm_per_V": 2.16, "largest_d_with_pump_and_harmonic_polarised_alike_pm_per_V": 2.95, "light_polarised_for_that_d": "along [221]", "d_pm_per_V": {"d14": 2.55}, "refractive_indices_for_light_polarised": {"across c": 2.107, "along c": 2.045}, "miller_ratio_pm_per_V": 0.057}, "structure": {"cell": {"a": 4.934, "c": 10.405}, "sites": [["Hf", "2a", 0, 0, 0], ["Hf", "4d", 0, 0.5, 0.25], ["Si", "2b", 0, 0, 0.5], ["O", "8i", 0.19, 0.19, 0.1614], ["O", "8i", 0.2026, 0.2026, 0.4162]], "relaxed_in": "r²SCAN", "starting_structure": "an ordered model of a disordered alloy, made by putting other elements into a structure from the Materials Project or the Crystallography Open Database and relaxing it with the learned potential PET-OMat"}, "ground_state": {"method": "r²SCAN", "program": "our DFT code", "energy_above_hull_meV_per_atom": 58, "magnetic_order": "none"}, "repeats": [{"of": "the static χ⁽²⁾", "report": ["Static χ⁽²⁾: ABINIT reaches it only in the LDA, so both programs were run in that, on the same structure. ABINIT, with norm-conserving potentials, gives a powder's d of 2.54 pm/V, and our DFT code 2.64. With their difference added, in proportion, to the tensor in r²SCAN, the powder's d is 2.08 pm/V, and the largest with pump and harmonic polarised alike 2.84.", "The repeat adds ABINIT's difference from our DFT code, which is known only in the LDA. So it tests neither our DFT code's nonlinear response in any other functional, nor our own scripts, which work out the figures for both codes."], "run_times": {"this_calculation": ["Our DFT code, LDA DFPT Raman tensors and χ⁽²⁾ with their ground state (12 atoms, 4×4×4 k-mesh, 4×4×4 k-mesh for the density and further k-points of its own for the field's response): 23 s on 16 vCPUs (AMD EPYC)."]}}], "notes_on_the_results": {"notes": ["The remaining notes are on the crystal's structure and ground state.", "In a separate calculation of its elastic constants at 0 K, a strain lowered the structure's energy, so it came out mechanically unstable. These values are for it undistorted."]}, "run_times": {"this_property": ["Our DFT code, r²SCAN DFPT Raman tensors and χ⁽²⁾ with their ground state (12 atoms, 4×4×4 k-mesh, 4×4×4 k-mesh for the density and further k-points of its own for the field's response): 26 s on 16 vCPUs (AMD EPYC)."]}}